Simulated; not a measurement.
{"formula": "Ca2Mn2O5", "space_group": "Pbam", "property": "orbital make-up of the electronic states", "method": {"name": "r²SCAN+U (U = 1.7 eV on Mn), with Löwdin's projections of the states", "program": "our DFT code", "known_error": "In our tests on eleven compounds of Cr to Ni, VASP's U, which acts on other orbitals than our DFT code's, gave the d states 1 to 9 points more of the valence edge, in one made the lowest empty state another band's, and moved the d states' centre up by up to 0.4 eV and the anion's p down by up to 0.6 in the five where those were compared, while another choice of orbitals often changes a share by 10 to 60% of itself."}, "notes": ["Our DFT code projects the states on free atoms' orbitals, made orthogonal by Löwdin's method, and our own script averages over energy, so counts and shares are approximate.", "A shell's centre is the mean energy of the middle 80% of its filled states, over all its element's atoms, and its marks are the means around their 10% and 90% points. Its count includes its share of the bonds, so a formally empty shell has one too.", "What a shell has below the lowest energy that is counted, as in the 2s bands of N, O and F, is left out, so its count can be short.", "Energies are from the valence-band top, and states are counted down to −12 eV. A shell may have gaps between its marks, so its centre is a mean and needn't be a level. Weight in a distant band can pull a mark far out, and the centre too.", "The U lowers the filled states of the shell that it acts on and raises the empty ones, so these figures depend on its size.", "The shares of the highest filled and the lowest empty state are means over any states that are degenerate with them. Those within 0.3 eV can differ, since a flatter band nearby can outweigh that state.", "The rest of the states lies in shells that aren't named, such as most elements' outer s, or in no orbital, as between the atoms. Most metals' empty p shells aren't projected on, so their neighbours' counts and shares take in part of that weight.", "The empty d shell of Ca is projected on for the shares, and not for the counts.", "The d shell of Ca is wide enough to take in part of the neighbours' states, so its weight in the filled states can be too high.", "The remaining notes are on the crystal's structure and ground state.", "In our tests on oxides, the gap in r²SCAN with a U missed measured ones by 0.5 eV on average, and was about as often too wide as too narrow.", "r²SCAN+U can choose the wrong magnetic order, or give one to a crystal that really has none."], "caution": "The crystal's structure or ground state is in some doubt; see the notes after the results.", "structure": {"cell": {"a": 5.409, "b": 10.117, "c": 3.766}, "sites": [["Ca", "4g", 0.1817, 0.1368, 0], ["Mn", "4h", 0.2138, 0.3851, 0.5], ["O", "2b", 0, 0, 0.5], ["O", "4g", 0.2113, 0.3974, 0], ["O", "4h", 0.0808, 0.711, 0.5]], "relaxed_in": "r²SCAN+U (U = 1.7 eV on Mn)", "starting_structure": "a calculated one from the Materials Project"}, "values": {"filled_shells": {"Mn 3d": {"electrons_per_atom": 5.0, "centre_eV": -3.37, "lower_mark_eV": -5.3, "upper_mark_eV": -0.6}, "O 2p": {"electrons_per_atom": 5.2, "centre_eV": -2.66, "lower_mark_eV": -5.1, "upper_mark_eV": -0.7}}, "shares_within_0.3_eV_of_the_valence_band_top_percent": {"O 2p": 56, "Mn 3d": 36, "Ca 3d": 2, "the rest": 6}, "shares_within_0.3_eV_of_the_conduction_band_bottom_percent": {"Mn 3d": 65, "O 2p": 25, "Ca 3d": 1, "the rest": 9}, "shares_of_the_highest_filled_state_percent": {"O 2p": 52, "Mn 3d": 40, "Ca 3d": 1, "the rest": 7}, "shares_of_the_lowest_empty_state_percent": {"Mn 3d": 69, "O 2p": 20, "the rest": 10}}, "ground_state": {"method": "r²SCAN+U", "program": "our DFT code", "energy_above_hull_meV_per_atom": 33, "magnetic_order": "antiferromagnetic"}, "notes_on_the_results": {"notes": ["The remaining notes are on the crystal's structure and ground state.", "The electrons with a U may settle in several states, and this is the lowest that a search found in this cell."]}, "run_times": {"this_property": ["Our DFT code, r²SCAN+U single point with density of states, 2 runs (36 atoms, 60 k-points, 480-point k-mesh for the density of states, spin-polarised): 2.3 to 3.1 min each on 16 vCPUs (Intel Xeon).", "Of these, the runs added for the analysis of the shells used 36 vCPU-minutes.", "Of these, the runs added for the analysis of the band edges used 49 vCPU-minutes."]}}